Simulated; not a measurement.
{"formula": "CaZn2", "space_group": "Imma", "property": "relaxed structure and ground state", "method": {"name": "r²SCAN0", "program": "dft", "in_general": "The crystal is relaxed with density functional theory in a plane-wave PAW code, using r²SCAN0, a hybrid of r²SCAN with a quarter of exact exchange, with spin. DFT starts from a learned potential's guess (PET-MAD or PET-OMat) where that lies near the starting structure, and from the starting structure too where the guess goes far. A few collinear magnetic orders are tried wherever a moment survives, and the relaxation keeps the starting symmetry unless such an order lowers it. All this is at 0 K, for perfectly ordered crystals, without zero-point energy, spin–orbit coupling, a Hubbard U or long-range dispersion forces. Here r²SCAN relaxes each crystal first and searches its magnetic orders. r²SCAN0 then relaxes it again on a coarser k-mesh, and its energy is corrected to the usual mesh by the change that r²SCAN shows between the two. In HSE06, where we tested it, that leaves an error of about 2 meV per atom in an insulator, and up to 20 in a metal. Where both functionals give a crystal no moments and a gap of over 0.15 eV, and r²SCAN shows that the coarser mesh displaces its structure, that is corrected in the same way."}, "notes": ["r²SCAN0 began from r²SCAN's result, and ran on a coarser k-mesh. Its energy is corrected to the usual mesh by the change that r²SCAN shows between the two, which in a metal leaves it uncertain by 5 to 20 meV per atom."], "values": {"volume_Å3_per_atom": 21.2, "density_g_per_cm3": 4.46, "formation_energy_eV_per_atom": -0.274, "band_gap_eV": 0.0, "magnetic_order": "none"}, "structure": {"cell": {"a": 4.594, "b": 7.367, "c": 7.518}, "sites": [["Ca", "4e", 0, 0.25, 0.0515], ["Zn", "8h", 0, 0.0631, 0.6639]], "relaxed_in": "r²SCAN0", "starting_structure": "a calculated one from the Materials Project", "before_relaxation": {"space_group": "Imma", "cell": {"a": 4.549, "b": 7.343, "c": 7.431}, "sites": [["Ca", "4e", 0, 0.25, 0.0527], ["Zn", "8h", 0, 0.0642, 0.6635]]}}, "notes_on_the_results": {"notes": ["Relaxed CaZn₂: space group Imma, 6 atoms in the primitive cell, 21.20 Å³ per atom, 4.46 g/cm³", "Neighbours: Ca has 12 Zn at 3.13 to 3.36 Å and 4 Ca (2 at 3.76 and 2 at 3.77 Å). Zn has 4 Zn (1 at 2.63, 2 at 2.64 and 1 at 2.75 Å) and 6 Ca at 3.13 to 3.36 Å.", "Formation energy: −0.274 eV per atom, from fcc Ca (space group Fm-3m) and hcp Zn (space group P6_3/mmc).", "Magnetism: no moments. No lower state with moments came from a search in r²SCAN.", "r²SCAN had relaxed the crystal to 20.61 Å³ per atom.", "Band gap (r²SCAN0): none, so it is a metal."]}, "run_times": {"this_calculation": ["r²SCAN single point, 12 runs: from 4 s (6 atoms, 144 k-points) to 21 s (6 atoms, 256 k-points, spin-polarised, light settings) on 4 vCPUs, summing to 2.4 min.", "r²SCAN single point (12 atoms, 128 k-points, spin-polarised, light settings): 8 s on 16 vCPUs (AMD EPYC).", "r²SCAN relaxation (6 atoms, 320 k-points, 5 steps): 9 s on 4 vCPUs (Intel Xeon 6975P-C).", "r²SCAN0 relaxation (6 atoms, 144 k-points, 4 steps): 4.0 min on 16 vCPUs (Intel Xeon).", "Together these used 76 vCPU-minutes."]}}